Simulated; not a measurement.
{"formula": "SrO3", "space_group": "Aea2", "property": "point defect", "of": {"defect": "Cl on O's site", "site": ["O", "8b", 0.1199, 0.1432, 0.6168]}, "method": {"name": "r²SCAN supercell at one k-point, searched from several starting structures in PBEsol, corrected for its size, and set against HSE06's band edges", "program": "VASP 6.6.1, with our DFT code for the band edges and the permittivity, and pydefect 0.10.1 for the correction", "known_error": "Twenty donors' levels were 0.15 eV from measured ones on average, but the seven deeper than 0.1 eV were 0.4 off and the worst 1.4, and localised holes were up to 0.8 eV too deep; formation energies were 0.5 eV off for Schottky and Frenkel pairs, nearly all in halides, and a like calculation of neutral oxygen vacancies was 0.8 eV off."}, "notes": ["The remaining notes are on the crystal's structure and ground state.", "The gap in r²SCAN is typically 20 to 30% too narrow, by our tests."], "caution": "Some of these results are doubtful; see the notes after them.", "structure": {"cell": {"a": 5.862, "b": 6.533, "c": 5.952}, "sites": [["Sr", "4a", 0, 0, 0], ["O", "4a", 0, 0, 0.4729], ["O", "8b", 0.1199, 0.1432, 0.6168]], "relaxed_in": "r²SCAN", "starting_structure": "a calculated one, made by putting other elements into a structure from the Materials Project or the Crystallography Open Database and relaxing it with the learned potential PET-OMat"}, "values": {"host_band_gap_eV": 4.48, "stable_charges": [0, -1], "further_charges_may_be_stable": true, "transition_levels": [{"charges": "0/-1", "above_valence_band_eV": 1.99, "below_conduction_band_eV": 2.49, "kind": "hole localised at the defect"}], "formation_energy_with_fermi_level_at_valence_band_top_eV": {"0": 0.37, "-1": 2.36}, "formation_energy_with_fermi_level_in_mid_gap_eV": 0.12, "growth_for_these_energies": {"chemical_potentials_from_elements_at_0_K_eV": {"Cl": -1.2, "O": 0.0}, "in_equilibrium_with": ["the phases into which the crystal would decompose, in its place", "Cl₂ gas at 1000 K and 1 bar"]}, "unpaired_electrons": {"0": 1, "-1": 0}, "capture_of_a_carrier": {"charge_before": 0, "captures": "electron", "zero_phonon_line_eV": 2.49, "relaxation_energy_eV": 1.23, "mean_phonon_energy_meV": 81, "huang_rhys_factor": 15.2, "classical_barrier_to_nonradiative_capture_eV": 0.32, "emission_peak_if_radiative_eV": 1.26, "emission_width_at_300_K_eV": 0.78}}, "ground_state": {"method": "r²SCAN", "program": "our DFT code", "energy_above_hull_meV_per_atom": 71, "magnetic_order": "none"}, "notes_on_the_results": {"notes": ["Charges from +1 to −1 were calculated, in a supercell of 64 atoms whose images lie 10.6 Å apart. There, at one mean-value k-point, away from Γ, VASP relaxed ten defect structures with PBEsol, and then, with r²SCAN, the best at each charge that the defect held. A relaxation stops, often at its first step in the second functional, once it is predicted to gain under 4 meV more in the first or 8 meV in the second, and that gain is counted. One that runs out of steps may have up to 50 meV left. The size correction (after Kumagai and Oba) uses a static permittivity of 6.2 to 13.3 by axis. Of two sites it is on the one that is lowest at a charge of +1, by 0.38 eV in PBEsol. Its other charges were started only there, and on another site its levels may differ.", "Aligned by the mean electrostatic potential, HSE06's valence-band top lies 0.91 eV below r²SCAN's, and its conduction-band bottom 0.73 eV above r²SCAN's, whose gap is 2.84 eV with the supercell's settings. Unless it is said below, a deep level stays put while those edges move, so its depth changes by that edge's shift.", "At the level (0/−1) the hole is localised on a bonded pair of O that were 1.49 Å apart. Its energy is taken from the orbital that it empties, in the distorted cell with that orbital filled, since r²SCAN would spread it out, and moves with the valence-band top from r²SCAN to HSE06. It isn't known whether the defect can turn positive, since no starting structure put a second hole into the first one's distortion.", "At a charge of −1, it has 4 Sr at 2.73 to 3.15 Å and 9 O at 2.95 to 3.27 Å, where O had 4 O at 1.45 to 3.25 Å and 3 Sr at 2.51 to 2.56 Å, and lies 0.5 Å off the site, and one O atom has moved 1.0 Å away from the defect's site. At a charge of 0 the defect has the localised hole. It is shared by two O that were already bonded, and hold 51% and 39% of its orbital. Their bond shortens from 1.49 to 1.37 Å. The first O's 3 bonds to Sr, of 2.43 Å, lengthen by between 0.08 and 0.28 Å.", "By these energies the crystal can't form from O₂ at 1000 K and 1 bar (−1.10 eV for O), so, of the growths that its competing phases allow, the one that needs the least of that gas is taken, whether or not it is the best. These energies put the crystal 64 meV per atom above its competing phases of other formulas, so it is taken as level with them, which narrows the chemical potentials' range or fixes them.", "At a charge of 0 the defect can capture an electron from the conduction-band bottom, which frees 2.49 eV. The atoms then move, by 3.7 amu^½ Å in mass-weighted distance, and give 1.23 eV to phonons, so the emission peaks at 1.26 eV. Of that relaxation, 0.45 eV is the correction for the cell's size, mostly for the ions' polarisation beyond it. The motion and its forces are only those within the cell. By the forces that set off that motion, the phonons' mean energy is 81 meV, and so the Huang–Rhys factor is 15. That makes the band 0.74 eV wide at half its height in the cold, and 0.78 eV at 300 K. The two states' parabolas cross 0.32 eV up, which is the classical barrier to capture without light. Any error in HSE06's gap passes into these energies. Stiff modes rule the phonons' mean energy, so the Huang–Rhys factor is a lower bound. The electron is taken from its band's edge, though by this method it first traps itself in this crystal, by perhaps 2.15 eV, which would lower the zero-phonon line by as much. In our tests in GaN, this method's emission peaks were 0.15 to 0.9 eV too low.", "By this method a hole also traps itself in the perfect crystal, by 0.87 eV, so no more than the rest of its depth binds it to the defect.", "With the Fermi level less than 2.12 eV below the conduction-band bottom its energy is below zero, so it would form until it had pushed the Fermi level back. No growth is in equilibrium with so unstable a crystal. Its own atoms' chemical potentials are on average 0.06 eV higher than those that are used, and one element's may be many times that, which would shift the formation energies, but not the levels.", "Only the nearest neighbours are listed, so longer bonds may be left out. HSE06 often makes so wide a gap too narrow, by a few tenths of an eV or, in the widest, by over 2 eV, so levels may lie further from one edge or both than is given, and one just inside the true gap may be missed. The edges' error also passes into the formation energies of charged states, and of those with a shallow or localised carrier."]}, "run_times": {"this_property": ["Our DFT code, r²SCAN single point (8 atoms, 96 k-points): 3 s on 4 vCPUs (AMD EPYC 9R45).", "Our DFT code, HSE06 single point (8 atoms, 108 k-points): 20 s on 16 vCPUs (AMD EPYC).", "Our DFT code, r²SCAN single point with band energies (8 atoms, 245 k-points, bands at 4 k-points): 8 s on 4 vCPUs (Intel Xeon 6975P-C).", "Our DFT code, r²SCAN DFPT Γ-point phonons, permittivity and Born charges with their ground state (8 atoms, 128 k-points, further k-points of its own for the field's response): 54 s on 4 vCPUs (Intel Xeon 6975P-C).", "pydefect, finite-size charge corrections, 20 runs: 2 to 3 s each on 4 vCPUs (AMD EPYC), summing to 50 s.", "Its runs, timed or not, include those on the perfect crystal, and any on an element, but not those behind its hull of competing phases."]}}